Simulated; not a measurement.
{"formula": "Ce2SnS5", "space_group": "Pbam", "property": "relaxed structure and formation energy", "method": {"name": "r²SCAN", "program": "dft", "known_error": "On compounds other than oxides and halides in our tests, it missed measured formation enthalpies by 0.06 eV per atom and volumes by 1.6% on average. Its competing phases and elements may have used one too. Put on one zero, their energies agreed within 0.13 meV per atom in nine of ten, but about one magnetic run in fifty ended in another state."}, "notes": ["A learned potential took the relaxation's first steps, and DFT finished it. No distortion of lower symmetry was looked for, except any that an order of spins or orbitals brings, so the crystal may be unstable against one.", "The hull is built from a list of measured and predicted phases of these elements, in the same method. Most of those were relaxed by a learned potential and then loosely by DFT, which in a few left the potential's cell as it was.", "The states at the Fermi level are averaged over about 0.1 eV.", "A label such as S1 counts that element's sites, in the structure's order.", "The formation energy is relative to fcc Ce, grey Sn and orthorhombic S₈.", "Our list of phases has no other structure of this formula, so none was compared.", "r²SCAN leaves the 4f electron of trivalent Ce at the Fermi level, which can make an insulator a metal. A partly filled 4f shell has several states in r²SCAN, and a calculation can end in one that is up to 0.1 eV per atom above the lowest.", "r²SCAN can give a metal moments that are too large, or that the real one lacks, and can choose the wrong order.", "The moment on Ce is the spin alone, without the orbital moment, which opposes the spin and is usually larger."], "caution": "Some of these results are doubtful; see the notes after them.", "values": {"formation_energy_eV_per_atom": -1.717, "energy_above_hull_meV_per_atom": 0, "cohesive_energy_eV_per_atom": 4.96, "band_gap_eV": 0.0, "states_at_fermi_level_per_eV_per_atom": 0.19, "unenhanced_sommerfeld_coefficient_mJ_per_K2_per_mol_of_atoms": 0.44, "density_g_per_cm3": 5.22, "volume_Å3_per_atom": 22.23, "magnetic_order": "ferromagnetic", "kind_of_order_is_decided_in_this_method": false, "net_moment_μB_per_formula_unit": 1.96, "dimensions_of_bonding": 3, "is_polar": false, "nearest_neighbours_Å": {"Sn–S": 2.57, "Ce–S": 2.81}, "neighbours": {"Ce": "9 S at 2.81 to 3.41 Å", "Sn": "6 S (2 at 2.57 and 4 at 2.61 Å) [SnS₆ octahedron, angles 81 to 99°]", "S1": "4 Ce at 2.81 Å", "S2": "2 Sn at 2.61 Å (99° apart) and 3 Ce (1 at 3.04, 1 at 3.19 and 1 at 3.41 Å)", "S3": "1 Sn at 2.57 Å and 4 Ce (2 at 3.00 and 2 at 3.02 Å)"}, "shortest_distances_of_other_pairs_Å": {"Ce–Ce": 3.97, "Sn–Sn": 3.97}, "lowest_mixture_of_other_formulas": [{"formula": "Ce3S5", "space_group": "Pnma", "share_of_atoms": 0.667, "formation_energy_eV_per_atom": -2.314, "structure_is_by_analogy": true}, {"formula": "Sn2S3", "space_group": "Pnma", "share_of_atoms": 0.208, "formation_energy_eV_per_atom": -0.491, "structure_is_from": "the Materials Project"}, {"formula": "SnS2", "space_group": "P-3m1", "share_of_atoms": 0.125, "formation_energy_eV_per_atom": -0.492, "structure_is_from": "the Materials Project"}], "energy_above_that_mixture_meV_per_atom": -10}, "structure": {"cell": {"a": 7.896, "b": 11.331, "c": 3.975}, "sites": [["Ce", "4g", 0.0644, 0.33, 0], ["Sn", "2b", 0, 0, 0.5], ["S", "2d", 0, 0.5, 0.5], ["S", "4g", 0.1844, 0.0751, 0], ["S", "4h", 0.151, 0.7995, 0.5]], "relaxed_in": "r²SCAN", "before_relaxation": {"source": "a calculated one from the Materials Project", "space_group": "Pbam", "cell": {"a": 7.877, "b": 11.472, "c": 3.934}, "sites": [["Ce", "4g", 0.0459, 0.3274, 0], ["Sn", "2b", 0, 0, 0.5], ["S", "2d", 0, 0.5, 0.5], ["S", "4g", 0.1762, 0.0856, 0], ["S", "4h", 0.1643, 0.8038, 0.5]]}}, "notes_on_the_results": {"notes": ["Through its 9 S, Ce shares faces with 5 Ce, edges with 4 Sn, and corners with 8 Ce and 2 Sn. Through its 6 S, Sn shares edges with 8 Ce and 2 Sn, and corners with 4 Ce.", "The relaxed crystal is itself among the listed phases, one from the Materials Project, and the Materials Project or the COD lists a sample in its space group.", "The magnetic order is undecided, since no other order was obtained on this structure.", "It has no gap, as the valence and conduction bands overlap, by at least 0.37 eV.", "A further run with spin–orbit coupling didn't finish."]}, "run_times": {"relaxation_and_ground_state": ["r²SCAN single point, 2 runs (16 atoms): 52 s (135 k-points, light settings) and 86 s (24 k-points, spin-polarised) on 4 vCPUs (AMD EPYC).", "r²SCAN single point, 22 runs (spin-polarised): from 41 s (16 atoms, 135 k-points, light settings) to 22 min (64 atoms, 36 k-points, light settings) on 16 vCPUs (AMD EPYC), summing to 59 min.", "r²SCAN relaxation (16 atoms, 120 k-points, spin-polarised, 7 steps): 3.9 min on 16 vCPUs (AMD EPYC).", "r²SCAN relaxation, 3 runs (64 atoms, spin-polarised): from 2.0 h (80 k-points, 4 steps) to 3.8 h (36 k-points, 9 steps) on 32 vCPUs, summing to 8.0 h.", "r²SCAN relaxation, with its SCF unconverged, 3 runs (64 atoms, spin-polarised): from 20 min (36 k-points) to 43 min (80 k-points) on 16 vCPUs (AMD EPYC), summing to 87 min.", "r²SCAN single point with band energies, 3 runs (64 atoms, 80 k-points, spin-polarised): from 25 min (bands at 54 k-points) to 96 min (bands at 14 k-points) on 32 vCPUs, summing to 3.2 h.", "r²SCAN single point with density of states, with its SCF unconverged (64 atoms, 18 k-points, 144-point k-mesh for the density of states, spin-polarised): 13 min on 16 vCPUs (AMD EPYC).", "r²SCAN single point with density of states (64 atoms, 18 k-points, 144-point k-mesh for the density of states, spin-polarised): 32 min on 32 vCPUs (AMD EPYC).", "r²SCAN+SOC single point with density of states, unfinished (64 atoms, 18 k-points, 144-point k-mesh for the density of states): 5.5 h on 16 vCPUs (AMD EPYC).", "Together these used 508 vCPU-hours."]}}